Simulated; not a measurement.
{"material": "amorphous SiO₂/largely crystalline HfO₂ with an oxide layer of Dy, at 3.6×10¹⁴ cations/cm²", "family": "thinner and thicker dipole layers between amorphous silica and largely crystalline hafnia", "design": {"dopant": "Dy", "codopant": null, "share": 50, "cations": 4}, "added_cations_1e14_per_cm2": {"Dy": 3.63}, "method": "Learned potentials made this structure. NEP89 quenched the two films, and PET-MAD relaxed them, and then, with every mass set to 25 u, melted the middle of the stack at 5000 K, held it at 3200 K for 4.5 ps, cooled it to 1400 K in 9 ps and then to 100 K, and relaxed it. r²SCAN in our DFT code at 500 eV (PAW, Γ point, dipole correction) then relaxed it for up to 12 steps, towards 0.12 eV/Å. Atoms tagged 0 stayed where the potentials put them, and those tagged 2 moved as one body. The undoped stacks' and crystalline oxides' values were calculated beforehand in our DFT code, with the same PAW files. A threshold shift is the vacuum step of a blank, which is the same stack with a layer of HfO₂, less this stack's. The learned potential is poor for open 4f shells, so it melted Y in place of Dy, and only the DFT relaxation tells the two apart. There Dy is trivalent, with its 4f electrons held in the core, so their levels are left out of the gap. The blank's layer has as many cations as this one. What HSE06 adds to the blank is taken from a blank with eight. No cell was tested for whether bonds still join the silica to the hafnia.", "check_against_measurements": "At this dose the method failed its check. With La, Al and Y, mean shifts from the blank were 0.165 V off, where predicting no shift gives 0.166, though the three came out in the measured order. From the stack with no layer, which wasn't the check's zero, they were 0.05 V off. The measured values were interpolated or scaled from other doses, and the other elements and quantities are unchecked at this one. Measured with Dy alone, in other stacks: about −0.25 V from a 1 nm cap, of which an unknown share reached the interface (Van Elshocht et al., Journal of Vacuum Science and Technology B 27, 209, 2009).", "limits": "There is no silicon channel, gate metal or fixed charge, and the layer was put at the interface by hand. The potentials have no explicit long-range electrostatics. PET-MAD's energies favour large dipoles more than r²SCAN's do, so it probably exaggerates differences between layers. The slab's free faces can set its gap. The melt's height is fixed by an assumed volume for each oxide, which the added thickness mostly repeats.", "note": "This is one small glass. Its step scatters from glass to glass by 0.6 to 1.2 V, depending on the layer, so only the mean of many is a prediction. A state's shares are as our DFT code divides it among the atoms, and another division would give other shares.", "caution": "Some of these results are doubtful; see the notes after them.", "zero_of_the_shifts": "The blank only adds HfO₂ to HfO₂, which should shift nothing, yet its vacuum step lies 0.21 ± 0.05 V from that of the stack with no layer, for an unknown cause. So the zero of these shifts is unsure by about that much, and those from the blank were mostly more negative than the measured ones. This layer's mean shift is negative from the blank and positive from the stack with no layer, so the calculation doesn't show which way it moves a threshold.", "threshold_shift_of_all_cells_V": {"mean": -0.096, "standard_error": 0.072, "cells": 127, "mean_from_the_stack_with_no_layer": 0.116}, "r2SCAN": {"vacuum_step_hafnia_less_silica_eV": -1.907, "slab_gap_eV": 3.985, "highest_filled_state_shares": {"Si": 0.03, "O": 0.94, "Hf": 0.01, "Dy": 0.02}, "lowest_empty_state_shares": {"Si": 0.0, "O": 0.44, "Hf": 0.55, "Dy": 0.01}, "threshold_shift_V": 0.083, "largest_force_left_eV_per_angstrom": 1.074, "dopants": {"Dy": {"effective_coordination_number": 4.63, "oxygen_bond_angstrom": 2.249, "share_of_its_oxygens_on_Si": 0.29, "share_of_its_oxygens_on_Hf": 0.76}}, "Si_O_Si_bridges": 42, "oxygens_on_one_Si": 12, "O_O_bonds": 0}, "structure_from_the_learned_potentials": {"cell_angstrom": [10.5, 10.5, 28.0], "elements": "Si O Si O O O O O O Si O O Si O O O Si O O O Si O O O Si O O O O O Si O Si Si Si Si Si Si O O O O O Si Si O O O Si O O Si O Si Si O O Si O Si O O O O Si O O O O O Si O O Hf O O O O O O O O Hf Hf O Hf O O Hf O O O O O O O O O Hf Hf Hf Hf Hf Hf Hf O Hf O O O O O Hf Hf Hf Hf O O O Hf O O O Hf O O O Hf O O O O O Hf Hf O O O O Hf O Hf O O Dy Dy Dy O O O Dy O O O", "tags": "0010100110000100011111110000010100001110001101101101011001100100011011102112212211121121212121122212121112211112112122112222112222121221121212211111111111", "positions_angstrom": [[4.132, 8.754, 5.959], [2.688, 8.373, 5.258], [9.561, 9.662, 11.759], [7.721, 10.191, 6.321], [10.186, 0.372, 10.891], [3.812, 10.216, 6.567], [1.936, 1.716, 6.078], [3.781, 3.199, 10.046], [3.974, 7.724, 16.928], [5.612, 3.394, 6.671], [0.353, 2.418, 8.168], [10.269, 0.332, 6.674], [8.254, 7.881, 8.495], [9.464, 2.836, 10.337], [8.756, 3.938, 7.93], [3.432, 5.638, 8.378], [9.342, 2.672, 8.761], [1.483, 2.252, 10.583], [1.363, 6.5, 12.785], [7.535, 3.262, 13.137], [4.771, 6.827, 10.63], [5.435, 5.513, 9.911], [6.073, 3.341, 11.071], [1.427, 6.614, 10.139], [0.407, 1.832, 6.629], [3.043, 1.366, 8.347], [9.001, 9.326, 8.478], [4.945, 4.82, 6.248], [0.233, 7.231, 5.579], [7.979, 9.483, 11.387], [9.237, 6.753, 6.018], [3.76, 7.674, 9.685], [8.638, 3.799, 6.303], [2.546, 6.866, 9.003], [3.883, 5.871, 6.823], [1.753, 7.31, 6.105], [1.165, 7.478, 11.521], [5.987, 3.201, 12.692], [3.459, 0.532, 10.77], [9.83, 2.774, 5.802], [2.514, 5.866, 5.927], [5.71, 3.415, 8.276], [9.552, 4.194, 14.519], [0.02, 1.93, 11.234], [7.04, 8.724, 6.102], [3.552, 5.687, 15.18], [3.857, 9.964, 13.265], [8.46, 1.379, 8.283], [5.242, 3.89, 9.785], [8.522, 1.718, 14.913], [4.424, 7.41, 6.848], [7.358, 8.002, 11.313], [5.634, 8.903, 5.297], [7.427, 7.307, 14.388], [8.953, 2.83, 13.811], [9.16, 6.843, 7.64], [8.917, 5.226, 5.59], [2.906, 1.827, 9.908], [8.009, 7.298, 9.981], [3.354, 1.25, 6.779], [6.888, 8.104, 7.623], [10.218, 8.194, 11.426], [7.098, 3.296, 6.006], [4.581, 2.198, 6.267], [8.854, 0.055, 7.433], [5.268, 3.04, 16.521], [1.802, 0.685, 12.696], [1.863, 7.658, 7.724], [8.969, 7.358, 14.964], [7.496, 7.277, 12.78], [2.832, 10.123, 12.0], [8.114, 7.74, 5.355], [9.32, 1.611, 22.688], [2.952, 5.401, 13.302], [0.252, 1.881, 18.641], [6.511, 1.609, 22.738], [9.321, 5.113, 22.686], [8.161, 8.771, 19.072], [1.581, 3.36, 20.927], [4.076, 8.61, 22.689], [5.451, 10.39, 17.032], [5.175, 4.361, 13.577], [1.832, 1.412, 17.222], [0.115, 10.358, 22.315], [8.09, 1.619, 18.869], [3.91, 3.601, 18.29], [4.071, 1.616, 22.684], [1.582, 8.529, 15.395], [7.948, 1.61, 21.215], [3.334, 1.566, 18.875], [4.112, 6.859, 20.729], [10.37, 6.033, 17.221], [9.326, 8.612, 22.689], [2.998, 5.275, 19.071], [10.083, 2.357, 12.738], [4.068, 5.113, 22.69], [6.51, 5.109, 22.74], [4.106, 3.367, 20.729], [5.27, 4.848, 15.581], [5.365, 6.86, 22.315], [6.81, 8.743, 17.236], [2.699, 5.111, 21.213], [9.255, 3.234, 18.644], [9.183, 6.981, 18.637], [4.438, 6.848, 18.664], [6.831, 3.36, 20.926], [0.118, 6.86, 22.311], [5.149, 1.898, 13.164], [8.234, 10.113, 16.874], [8.342, 3.673, 16.916], [2.638, 10.054, 17.373], [9.357, 3.359, 20.732], [8.93, 5.396, 15.896], [3.19, 1.788, 13.61], [7.948, 5.11, 21.215], [4.147, 10.046, 18.62], [9.36, 10.359, 20.731], [1.261, 5.111, 22.736], [0.033, 8.575, 18.256], [9.578, 10.403, 18.438], [1.26, 1.609, 22.742], [6.517, 8.612, 22.741], [6.834, 10.359, 20.923], [5.36, 3.36, 22.313], [5.594, 8.515, 18.882], [6.473, 8.362, 15.185], [6.836, 6.862, 20.928], [5.368, 10.358, 22.313], [1.584, 10.361, 20.927], [4.11, 10.357, 20.732], [0.156, 0.368, 16.747], [9.36, 6.862, 20.729], [5.789, 7.998, 11.042], [2.703, 8.611, 21.215], [2.697, 1.611, 21.216], [2.415, 3.352, 17.152], [8.518, 5.09, 19.19], [1.587, 6.862, 20.921], [7.724, 6.905, 17.299], [0.111, 3.359, 22.315], [2.441, 3.54, 13.277], [7.952, 8.61, 21.216], [1.267, 8.609, 22.738], [2.94, 8.391, 19.174], [7.112, 1.681, 16.475], [1.714, 7.581, 17.256], [10.064, 9.411, 15.199], [2.837, 1.155, 15.432], [2.201, 8.73, 11.562], [7.016, 5.788, 14.995], [3.62, 9.43, 15.358], [9.683, 9.958, 13.307], [5.172, 5.238, 17.706], [4.018, 6.253, 11.924]]}, "structure_after_r2SCAN": {"cell_angstrom": [10.5, 10.5, 28.0], "elements": "Si O Si O O O O O O Si O O Si O O O Si O O O Si O O O Si O O O O O Si O Si Si Si Si Si Si O O O O O Si Si O O O Si O O Si O Si Si O O Si O Si O O O O Si O O O O O Si O O Hf O O O O O O O O Hf Hf O Hf O O Hf O O O O O O O O O Hf Hf Hf Hf Hf Hf Hf O Hf O O O O O Hf Hf Hf Hf O O O Hf O O O Hf O O O Hf O O O O O Hf Hf O O O O Hf O Hf O O Dy Dy Dy O O O Dy O O O", "tags": "0010100110000100011111110000010100001110001101101101011001100100011011102112212211121121212121122212121112211112112122112222112222121221121212211111111111", "positions_angstrom": [[4.132, 8.754, 5.959], [2.688, 8.373, 5.258], [9.666, 9.772, 11.772], [7.721, 10.191, 6.321], [10.41, 0.43, 10.9], [3.812, 10.216, 6.567], [1.936, 1.716, 6.078], [4.008, 3.178, 10.139], [5.011, 7.9, 16.635], [5.612, 3.394, 6.671], [0.353, 2.418, 8.168], [10.269, 0.332, 6.674], [8.254, 7.881, 8.495], [9.513, 2.834, 10.333], [8.756, 3.938, 7.93], [3.432, 5.638, 8.378], [9.342, 2.672, 8.761], [1.624, 2.363, 10.484], [1.56, 6.563, 12.866], [8.11, 3.412, 12.839], [4.872, 6.894, 10.578], [5.494, 5.598, 9.811], [6.44, 3.565, 10.927], [1.482, 6.646, 10.198], [0.407, 1.832, 6.629], [3.043, 1.366, 8.347], [9.001, 9.326, 8.478], [4.945, 4.82, 6.248], [0.233, 7.231, 5.579], [8.125, 9.582, 11.252], [9.237, 6.753, 6.018], [3.788, 7.685, 9.666], [8.638, 3.799, 6.303], [2.546, 6.866, 9.003], [3.883, 5.871, 6.823], [1.753, 7.31, 6.105], [1.294, 7.514, 11.583], [6.536, 3.37, 12.539], [3.518, 0.71, 10.981], [9.83, 2.774, 5.802], [2.514, 5.866, 5.927], [5.71, 3.415, 8.276], [10.088, 4.549, 14.222], [0.19, 2.009, 11.131], [7.04, 8.724, 6.102], [4.075, 5.874, 15.134], [4.398, 9.991, 13.018], [8.46, 1.379, 8.283], [5.401, 3.969, 9.771], [9.159, 2.099, 14.794], [4.424, 7.41, 6.848], [7.486, 8.103, 11.269], [5.634, 8.903, 5.297], [8.149, 7.606, 14.286], [9.489, 3.149, 13.638], [9.16, 6.843, 7.64], [8.917, 5.226, 5.59], [3.045, 1.888, 9.897], [8.102, 7.303, 9.986], [3.354, 1.25, 6.779], [6.888, 8.104, 7.623], [10.388, 8.303, 11.53], [7.098, 3.296, 6.006], [4.581, 2.198, 6.267], [8.854, 0.055, 7.433], [6.226, 3.349, 16.434], [2.107, 0.443, 13.103], [1.863, 7.658, 7.724], [9.741, 7.624, 14.656], [7.762, 7.453, 12.728], [3.085, 10.048, 12.12], [8.114, 7.74, 5.355], [10.588, 1.935, 22.478], [3.208, 5.543, 13.366], [1.442, 2.045, 18.408], [7.779, 1.932, 22.528], [10.589, 5.437, 22.475], [9.397, 9.087, 18.863], [2.849, 3.684, 20.716], [5.344, 8.933, 22.479], [6.668, 10.779, 16.959], [5.846, 4.504, 13.523], [2.999, 1.68, 16.941], [1.383, 10.682, 22.104], [9.316, 1.967, 18.734], [4.991, 3.896, 18.143], [5.339, 1.94, 22.474], [2.707, 8.719, 15.062], [9.216, 1.934, 21.005], [4.495, 1.87, 18.701], [5.38, 7.183, 20.519], [11.39, 6.291, 16.85], [10.595, 8.935, 22.478], [4.107, 5.604, 18.89], [10.61, 2.536, 12.638], [5.336, 5.437, 22.479], [7.778, 5.433, 22.529], [5.374, 3.69, 20.519], [5.953, 5.132, 15.415], [6.633, 7.184, 22.105], [8.017, 9.122, 17.05], [3.968, 5.435, 21.003], [10.513, 3.537, 18.431], [10.384, 7.293, 18.4], [5.53, 7.183, 18.424], [8.099, 3.684, 20.715], [1.386, 7.184, 22.1], [5.692, 2.04, 12.894], [9.412, 10.493, 16.69], [9.468, 3.971, 16.804], [3.893, 10.39, 17.075], [10.625, 3.683, 20.521], [9.759, 5.743, 15.722], [3.765, 1.852, 13.25], [9.216, 5.434, 21.004], [5.31, 10.382, 18.429], [10.628, 10.682, 20.521], [2.529, 5.434, 22.526], [1.248, 8.822, 17.916], [10.82, 10.658, 18.137], [2.529, 1.933, 22.532], [7.785, 8.935, 22.53], [8.102, 10.683, 20.713], [6.628, 3.684, 22.102], [6.752, 8.799, 18.609], [7.305, 8.743, 15.108], [8.104, 7.185, 20.718], [6.636, 10.682, 22.103], [2.852, 10.684, 20.716], [5.379, 10.681, 20.522], [1.33, 0.678, 16.376], [10.629, 7.185, 20.518], [5.907, 8.055, 10.999], [3.971, 8.935, 21.005], [3.965, 1.934, 21.005], [3.474, 3.654, 16.998], [9.791, 5.402, 18.984], [2.855, 7.186, 20.711], [8.85, 7.23, 17.133], [1.379, 3.683, 22.105], [2.981, 3.623, 13.238], [9.221, 8.934, 21.006], [2.536, 8.932, 22.528], [4.138, 8.742, 18.954], [8.114, 2.088, 16.529], [2.798, 7.612, 16.78], [11.311, 9.894, 14.669], [3.85, 1.44, 15.088], [2.399, 8.719, 11.611], [7.704, 6.123, 14.983], [4.779, 9.668, 15.126], [9.665, 10.151, 13.306], [6.206, 5.537, 17.505], [4.214, 6.29, 11.92]]}, "notes_on_the_results": {"known_limit": "Where our DFT code holds a lanthanide's 4f shell in the core, it uses pslibrary's PAW files with an added f projector. That projector was set by agreement with VASP, so a repeat in VASP isn't wholly independent. "}, "run_times": ["melt and quench of 2 cells with the learned potential PET-MAD, 64 runs (154 atoms): 2,453 to 8,651 s each on 4 vCPUs (AMD EPYC, Intel Xeon).", "r²SCAN relaxation in our DFT code, 128 runs (154 atoms): 119 to 1,497 s each on 16 vCPUs (AMD EPYC, Intel Xeon).", "HSE06 single point in our DFT code, 4 runs (154 atoms): 420 to 805 s each on 16 vCPUs (AMD EPYC, Intel Xeon)."]}